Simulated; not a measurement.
{"formula": "GdInCl6", "space_group": "C2", "property": "Bader charges", "method": {"name": "r²SCAN+rVV10, with Bader's analysis of the density", "program": "our DFT code", "known_error": "In our tests on over 100 crystals, our DFT code's and VASP's mean charges of an element differed by 0.01 e in the median, and by about 0.3 e at most, in perchlorates, where our DFT code's match a calculation with all the electrons."}, "notes": ["A Bader charge is not an oxidation state: in a salt it's usually smaller, and in an alloy it also counts how the atoms share the space.", "Our own script averages the atoms' charges, and gives any maximum of the density on a bond between two like atoms of a non-metal or metalloid to those atoms.", "The remaining notes are on the crystal's structure and ground state.", "The gap of a halide in r²SCAN+rVV10 is typically 25 to 35% too narrow, by our tests.", "r²SCAN+rVV10 can choose the wrong magnetic order, or give one to a crystal that really has none."], "caution": "The crystal's structure or ground state is in some doubt; see the notes after the results.", "values": {"mean_charges_e": {"Gd": 2.11, "In": 1.74, "Cl": -0.64}, "mean_basin_volumes_Å3": {"Gd": 16.2, "In": 13.5, "Cl": 32.4}}, "structure": {"cell": {"a": 6.667, "b": 11.536, "c": 6.304, "beta": 110.51}, "sites": [["Gd", "2a", 0, 0, 0], ["In", "2a", 0, 0.668, 0], ["Cl", "4c", 0.227, 0.8256, 0.2514], ["Cl", "4c", 0.2317, 0.6633, 0.7578], ["Cl", "4c", 0.2443, 0.5141, 0.2467]], "relaxed_in": "r²SCAN+rVV10", "starting_structure": "a calculated one from the Open Quantum Materials Database"}, "ground_state": {"method": "r²SCAN+rVV10", "program": "our DFT code", "energy_above_hull_meV_per_atom": 47, "magnetic_order": "ferromagnetic", "kind_of_order_is_decided_in_this_method": false}, "notes_on_the_results": {"notes": ["The remaining notes are on the crystal's structure and ground state.", "The magnetic order is undecided, since the lowest states are too close to rank with confidence.", "The gap depends on the order: in r²SCAN+rVV10 and on the same k-points, another state, with opposed spins and no net moment, has a gap that is 0.06 eV wider."]}, "run_times": {"this_property": ["Our DFT code, r²SCAN+rVV10 single point with Bader charges (8 atoms, 192 k-points, spin-polarised): 55 s on 16 vCPUs (Intel Xeon)."]}}